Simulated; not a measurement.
{"material": "amorphous Al₀.₈Si₀.₂O₁.₃₇N₀.₁₅ on GaAs", "family": "amorphous insulators on silicon, germanium and other cubic channels", "design": {"channel": "GaAs", "host": "Al", "guest": "Si", "share": 0.2, "nitrogen": 0.1}, "what": "one cell of amorphous Al₀.₈Si₀.₂O₁.₃₇N₀.₁₅", "formula": "Al40N8O68Si10", "method": "Quenched from the melt with the learned potential PET-MAD, which also gave the vibrations, and relaxed with its cell in r²SCAN (our DFT code). The gap with vibrations is from one snapshot, so its difference from the gap at rest is noisy. A gap is at Γ. It passes over one filled level for every 20 anions, and up to as many empty ones that are spread over fewer than ten atoms. Our DFT code is version 0.2.0, and VASP is version 6.6.1, in our patched build r10. PET-MAD gives forces in two ways, as the gradient of its energy and by a quicker direct prediction, which needn't agree with it. This cell was quenched with the gradient, and the glasses in the method's own check against measurements with the direct forces. The optical permittivity is from r²SCAN in VASP.", "check_against_measurements": {"summary": "This method failed its check, against internal photoemission from one group on 12 channels and photoemission from seven groups on silicon. Between channels, a change in the insulator's conduction edge over the channel's valence edge was 0.68 eV off (root mean square), where 0.5 was allowed and predicting no change gives 0.70. A change of insulator was 0.69 eV off for electrons, against 0.64, and 0.87 for holes, against 0.92. Without silica, both were about twice as far off as predicting no change. Against internal photoemission, the conduction edges of insulators other than silica lay 0.5 eV too low on silicon, on average, and 0.5 eV too high on germanium. Barriers for holes were 0.7 eV too high on average, and Al₂O₃'s and HfO₂'s on silicon 0.9 to 2.3 eV too high. Nine of the alloy channels weren't compared, SiGe among them. The channel's gap, which the barrier for electrons subtracts, is unchecked, as are the density, the permittivity and the bonds.", "properties": {}}, "caveats": ["By our own rule, a cell is partly crystallised if its cations' strongest Bragg peak is over half a perfect crystal's. Glassy ones have 0.15 to 0.4 of it, and some lie between.", "The hybrid's gaps of these glasses can miss those of real films by about 2 eV either way. Silica's is 9.9 eV against a measured 8.9 (Afanas'ev and Stesmans, 2000)."], "quench_ps": 14.1, "partly_crystallised": false, "density_g_cm3": 2.772, "optical_permittivity_zz": 2.709, "gap_ev": {"r2scan": 4.138, "hse06": 5.14, "dielectric_dependent_pbe0": 7.04, "dielectric_dependent_pbe0_with_vibrations": 6.835}, "cations": {"Al": {"anions_around": 4.325, "median_bond_angstrom": 1.815}, "Si": {"anions_around": 3.9, "median_bond_angstrom": 1.626}}, "largest_force_left_ev_angstrom": 0.036, "structure_from_learned_potential": {"lattice_angstrom": [[11.547, 0.0, 0.0], [0.0, 11.547, 0.0], [0.0, 0.0, 11.547]], "sites_fractional": [["Si", 0.8988, 0.3177, 0.5711], ["O", 0.061, 0.1762, 0.2771], ["N", 0.4575, 0.1195, 0.5992], ["O", 0.4798, 0.6572, 0.56], ["O", 0.8744, 0.5911, 0.2115], ["O", 0.4771, 0.5696, 0.326], ["O", 0.6888, 0.5946, 0.4515], ["Al", 0.9925, 0.9864, 0.7734], ["O", 0.598, 0.5493, 0.0979], ["O", 0.1713, 0.4101, 0.6721], ["O", 0.3095, 0.4117, 0.3365], ["N", 0.4841, 0.7416, 0.7834], ["O", 0.4631, 0.8885, 0.9504], ["O", 0.4077, 0.9887, 0.352], ["Al", 0.5075, 0.7359, 0.9424], ["O", 0.6351, 0.5296, 0.7215], ["Al", 0.7073, 0.8814, 0.0702], ["Al", 0.389, 0.0094, 0.507], ["Si", 0.9294, 0.1147, 0.2538], ["Si", 0.876, 0.507, 0.0978], ["O", 0.4298, 0.225, 0.3919], ["Al", 0.1269, 0.8984, 0.0173], ["Al", 0.5637, 0.4792, 0.2277], ["Al", 0.5356, 0.834, 0.6623], ["Al", 0.6766, 0.3912, 0.6866], ["Si", 0.7898, 0.7077, 0.9723], ["Al", 0.5133, 0.2654, 0.5764], ["O", 0.4309, 0.4061, 0.9173], ["O", 0.0601, 0.5908, 0.7451], ["Al", 0.1309, 0.7227, 0.7298], ["Al", 0.2955, 0.4724, 0.6158], ["Al", 0.6049, 0.0709, 0.1322], ["O", 0.2066, 0.3952, 0.1145], ["O", 0.4256, 0.8661, 0.5557], ["Si", 0.8759, 0.7334, 0.2205], ["Si", 0.7481, 0.2896, 0.0199], ["Al", 0.9112, 0.2708, 0.811], ["O", 0.2311, 0.597, 0.2239], ["O", 0.3366, 0.7386, 0.3807], ["O", 0.0299, 0.8289, 0.757], ["Al", 0.161, 0.1468, 0.1556], ["O", 0.4492, 0.0517, 0.1244], ["Al", 0.6869, 0.9004, 0.3537], ["N", 0.8151, 0.7916, 0.3574], ["Si", 0.1053, 0.4658, 0.78], ["O", 0.0845, 0.0223, 0.6575], ["Al", 0.978, 0.1206, 0.9773], ["N", 0.0125, 0.2377, 0.5407], ["O", 0.0979, 0.2179, 0.027], ["O", 0.7045, 0.9892, 0.4745], ["Al", 0.3116, 0.5769, 0.8701], ["Al", 0.5147, 0.2935, 0.8648], ["O", 0.0322, 0.8631, 0.4745], ["Al", 0.1192, 0.4874, 0.206], ["Al", 0.1386, 0.9167, 0.5626], ["O", 0.4678, 0.1375, 0.8487], ["O", 0.1926, 0.478, 0.8958], ["O", 0.0716, 0.4155, 0.3248], ["O", 0.5519, 0.3056, 0.7211], ["Al", 0.429, 0.1214, 0.2729], ["O", 0.5635, 0.7985, 0.3521], ["O", 0.8302, 0.5751, 0.985], ["Al", 0.5087, 0.6036, 0.7044], ["Al", 0.3221, 0.3474, 0.1943], ["O", 0.8594, 0.2369, 0.9525], ["O", 0.93, 0.086, 0.1186], ["O", 0.3649, 0.8234, 0.1625], ["O", 0.9743, 0.1355, 0.8164], ["Al", 0.0704, 0.2854, 0.3974], ["Al", 0.1095, 0.3739, 0.9946], ["O", 0.5819, 0.1382, 0.2713], ["O", 0.6503, 0.7552, 0.991], ["O", 0.8044, 0.3891, 0.1014], ["O", 0.6344, 0.356, 0.5381], ["O", 0.1471, 0.7559, 0.0598], ["Al", 0.4192, 0.8422, 0.3063], ["O", 0.2093, 0.7847, 0.6087], ["O", 0.651, 0.0041, 0.9905], ["Al", 0.6933, 0.2441, 0.2672], ["O", 0.0212, 0.3743, 0.8527], ["Al", 0.3419, 0.8436, 0.8348], ["O", 0.8173, 0.7513, 0.8469], ["O", 0.0032, 0.785, 0.2582], ["Al", 0.7134, 0.4382, 0.4341], ["O", 0.6726, 0.7986, 0.5893], ["O", 0.6936, 0.1996, 0.1115], ["O", 0.8855, 0.6994, 0.6002], ["Si", 0.3817, 0.1048, 0.7248], ["O", 0.9267, 0.9959, 0.3261], ["Al", 0.3198, 0.5783, 0.3537], ["O", 0.2777, 0.5764, 0.5057], ["O", 0.611, 0.9564, 0.7326], ["Al", 0.8864, 0.7852, 0.7203], ["N", 0.8251, 0.3266, 0.6955], ["O", 0.2977, 0.1989, 0.2109], ["Al", 0.3361, 0.7306, 0.5346], ["O", 0.8531, 0.9398, 0.6988], ["O", 0.4516, 0.3999, 0.151], ["N", 0.3886, 0.6331, 0.0007], ["O", 0.2357, 0.0249, 0.5133], ["O", 0.0193, 0.973, 0.9372], ["O", 0.8556, 0.4069, 0.4758], ["O", 0.2095, 0.2507, 0.464], ["O", 0.2604, 0.1734, 0.7136], ["Al", 0.3475, 0.95, 0.0664], ["Al", 0.5524, 0.6598, 0.4238], ["O", 0.3707, 0.5354, 0.7312], ["Al", 0.4752, 0.4956, 0.03], ["Al", 0.5497, 0.9974, 0.8696], ["O", 0.3726, 0.9662, 0.751], ["Al", 0.7761, 0.7103, 0.5051], ["O", 0.2496, 0.7153, 0.8236], ["N", 0.8337, 0.7884, 0.0906], ["O", 0.0154, 0.4743, 0.0847], ["Si", 0.953, 0.8653, 0.3649], ["O", 0.2588, 0.9178, 0.9413], ["O", 0.6702, 0.9444, 0.203], ["Si", 0.3308, 0.31, 0.4334], ["N", 0.6602, 0.3889, 0.3009], ["Al", 0.2759, 0.7006, 0.1104], ["Al", 0.7236, 0.9488, 0.6184], ["O", 0.6505, 0.3185, 0.9277], ["O", 0.3867, 0.3665, 0.5509], ["Al", 0.155, 0.1509, 0.5978], ["O", 0.8328, 0.1987, 0.3039], ["O", 0.1961, 0.0028, 0.1218]]}, "structure_after_r2scan": {"lattice_angstrom": [[11.63, 0.046, -0.14], [0.046, 11.401, -0.025], [-0.14, -0.025, 11.568]], "sites_fractional": [["Si", 0.899, 0.3169, 0.5682], ["O", 0.062, 0.1762, 0.2751], ["N", 0.4529, 0.1218, 0.6012], ["O", 0.4798, 0.6587, 0.5602], ["O", 0.8696, 0.5857, 0.2146], ["O", 0.4757, 0.57, 0.3272], ["O", 0.6864, 0.5954, 0.4508], ["Al", 0.9933, 0.9875, 0.7721], ["O", 0.5985, 0.5517, 0.1045], ["O", 0.1717, 0.4102, 0.6719], ["O", 0.3103, 0.4132, 0.3347], ["N", 0.4854, 0.7429, 0.7841], ["O", 0.4611, 0.8851, 0.9564], ["O", 0.4036, 0.9916, 0.3532], ["Al", 0.5095, 0.734, 0.944], ["O", 0.6363, 0.5314, 0.7216], ["Al", 0.7075, 0.8811, 0.0685], ["Al", 0.3841, 0.0122, 0.507], ["Si", 0.9324, 0.112, 0.2514], ["Si", 0.8754, 0.5031, 0.0999], ["O", 0.4315, 0.2259, 0.3938], ["Al", 0.1288, 0.8984, 0.0128], ["Al", 0.5625, 0.4793, 0.231], ["Al", 0.5364, 0.8357, 0.6635], ["Al", 0.6774, 0.3921, 0.6833], ["Si", 0.7929, 0.7055, 0.9729], ["Al", 0.5114, 0.2662, 0.5741], ["O", 0.4308, 0.4179, 0.9115], ["O", 0.0599, 0.5918, 0.7448], ["Al", 0.1357, 0.7213, 0.7318], ["Al", 0.2922, 0.4735, 0.6135], ["Al", 0.6009, 0.0696, 0.1301], ["O", 0.2064, 0.398, 0.1132], ["O", 0.4232, 0.8694, 0.5595], ["Si", 0.8727, 0.7292, 0.2238], ["Si", 0.7465, 0.2872, 0.0212], ["Al", 0.9088, 0.2725, 0.8106], ["O", 0.2332, 0.5991, 0.2224], ["O", 0.3371, 0.7421, 0.3822], ["O", 0.0342, 0.8288, 0.755], ["Al", 0.161, 0.1477, 0.1555], ["O", 0.4463, 0.0535, 0.1241], ["Al", 0.6856, 0.9023, 0.3535], ["N", 0.814, 0.7913, 0.3584], ["Si", 0.1059, 0.4652, 0.7794], ["O", 0.0836, 0.0249, 0.6581], ["Al", 0.976, 0.1199, 0.976], ["N", 0.0145, 0.2399, 0.5381], ["O", 0.0944, 0.219, 0.0278], ["O", 0.7067, 0.9913, 0.4755], ["Al", 0.3202, 0.5646, 0.8708], ["Al", 0.5154, 0.3007, 0.8619], ["O", 0.0296, 0.8578, 0.481], ["Al", 0.1203, 0.4906, 0.2052], ["Al", 0.1367, 0.9165, 0.566], ["O", 0.4671, 0.1466, 0.8501], ["O", 0.1945, 0.4741, 0.8952], ["O", 0.0734, 0.4185, 0.3228], ["O", 0.5556, 0.3067, 0.7198], ["Al", 0.4299, 0.1226, 0.2727], ["O", 0.5615, 0.8017, 0.3533], ["O", 0.8253, 0.5687, 0.9863], ["Al", 0.5085, 0.6035, 0.7039], ["Al", 0.3228, 0.3498, 0.1928], ["O", 0.8521, 0.234, 0.9476], ["O", 0.9289, 0.0848, 0.1159], ["O", 0.3636, 0.8243, 0.1629], ["O", 0.9746, 0.1375, 0.816], ["Al", 0.0706, 0.2876, 0.3953], ["Al", 0.108, 0.3753, 0.9939], ["O", 0.5819, 0.1373, 0.2706], ["O", 0.6544, 0.7539, 0.9841], ["O", 0.8098, 0.3814, 0.1057], ["O", 0.6318, 0.3565, 0.5359], ["O", 0.1481, 0.7553, 0.0569], ["Al", 0.4171, 0.8444, 0.3061], ["O", 0.2129, 0.7863, 0.6133], ["O", 0.6446, 0.0029, 0.9892], ["Al", 0.6956, 0.2403, 0.2665], ["O", 0.0197, 0.3764, 0.851], ["Al", 0.3443, 0.8395, 0.8356], ["O", 0.8287, 0.7488, 0.8508], ["O", 0.0015, 0.7732, 0.2653], ["Al", 0.7108, 0.4378, 0.4336], ["O", 0.6706, 0.7993, 0.5885], ["O", 0.693, 0.196, 0.1111], ["O", 0.8823, 0.6951, 0.6029], ["Si", 0.3827, 0.1092, 0.7269], ["O", 0.9362, 0.9917, 0.3229], ["Al", 0.32, 0.5809, 0.3536], ["O", 0.2764, 0.5789, 0.5036], ["O", 0.6134, 0.9585, 0.7328], ["Al", 0.8909, 0.7819, 0.7227], ["N", 0.8246, 0.3244, 0.6904], ["O", 0.2972, 0.2005, 0.2118], ["Al", 0.3359, 0.733, 0.536], ["O", 0.854, 0.9382, 0.7003], ["O", 0.4515, 0.3989, 0.149], ["N", 0.391, 0.6341, 0.0018], ["O", 0.2318, 0.0242, 0.5145], ["O", 0.0181, 0.9717, 0.935], ["O", 0.8534, 0.4073, 0.4738], ["O", 0.2102, 0.2517, 0.4618], ["O", 0.2588, 0.1727, 0.7153], ["Al", 0.3471, 0.9497, 0.0638], ["Al", 0.5503, 0.6626, 0.4258], ["O", 0.3724, 0.5347, 0.7272], ["Al", 0.4783, 0.4978, 0.0328], ["Al", 0.5406, 0.9956, 0.8661], ["O", 0.3886, 0.9692, 0.7635], ["Al", 0.7745, 0.7108, 0.5056], ["O", 0.255, 0.7088, 0.8242], ["N", 0.8329, 0.7859, 0.0938], ["O", 0.0146, 0.4762, 0.0842], ["Si", 0.9537, 0.8602, 0.3677], ["O", 0.2578, 0.9176, 0.9362], ["O", 0.6692, 0.942, 0.2015], ["Si", 0.33, 0.3104, 0.4317], ["N", 0.6611, 0.3863, 0.2997], ["Al", 0.2776, 0.7002, 0.1075], ["Al", 0.7233, 0.9496, 0.6202], ["O", 0.6456, 0.3271, 0.9349], ["O", 0.3852, 0.3683, 0.5501], ["Al", 0.1541, 0.152, 0.597], ["O", 0.835, 0.1938, 0.3034], ["O", 0.197, 0.0035, 0.1177]]}, "run_times": ["r²SCAN and HSE06 on the channel's crystal in our DFT code (8 atoms): 46 s on 16 vCPUs (Intel Xeon).", "melt and quench of the insulator on the channel with PET-MAD, 10 runs (251 atoms): 688 to 3,510 s each on 16 vCPUs (AMD EPYC, Intel Xeon).", "r²SCAN relaxation of the stack in our DFT code, 10 runs (251 atoms): 150 to 389 s each on 16 vCPUs (AMD EPYC, Intel Xeon).", "melt, quench and vibrations of the glass with PET-MAD, on its energy's gradient, 6 runs (126 atoms): 3,563 to 4,155 s each on 4 vCPUs (AMD EPYC).", "r²SCAN relaxation of the glass in our DFT code, 6 runs (126 atoms): 113 to 587 s each on 16 vCPUs (AMD EPYC, Intel Xeon).", "levels of the glass in our DFT code, once with HSE06 and twice with dielectric-dependent PBE0, 6 runs (126 atoms): 143 to 424 s each on 16 vCPUs (AMD EPYC, Intel Xeon)."]}